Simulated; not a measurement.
{"formula": "K3Y3NpSe8", "space_group": "R-3m", "property": "effective masses", "method": {"name": "r²SCAN+rVV10 without spin–orbit coupling or phonons, as the bare bands' conductivity masses, averaged over each edge's carriers at 300 K", "program": "The DFT code and BoltzTraP2 26.3.1"}, "notes": ["A carrier's mass is the harmonic mean over directions.", "The distance to the next band is the least at one k-point, among the states within 0.1 eV of the edge.", "The masses are averaged over magnetic domains.", "The moments are held in their order, which a real crystal may have lost at 300 K. Another order, even of nearly the same energy, can halve or double a heavy mass.", "Values are capped at 50 mₑ. A heavier mass is only rough, and the interpolation's noise can make it far too light.", "In reality an actinide's 5f bands are much changed by spin–orbit coupling and by correlation, which are left out, so the figures for any edge that is made of them are only a rough guide.", "The remaining notes are on the crystal's structure and ground state.", "A partly filled 5f shell has several states in r²SCAN, and a calculation can end in one that is up to 0.1 eV per atom above the lowest, with another gap and another ranking of the magnetic orders.", "The ground state's moments on neptunium are the spins alone, without the orbital moments that spin–orbit coupling brings. The real moments on neptunium, and their order, may be quite different, or they may vanish.", "r²SCAN puts the filled 5f levels of neptunium too high and the empty ones too low, so the real gap may be much wider than r²SCAN's.", "With spin–orbit coupling a gap in r²SCAN+rVV10 is usually too narrow, so it needn't be nearer the real one than the gap without.", "r²SCAN+rVV10 can choose the wrong magnetic order, or give one to a crystal that really has none."], "caution": "Some of these results are doubtful; see the notes after them.", "structure": {"cell": {"a": 8.305, "c": 22.913}, "sites": [["K", "9d", 0.5, 0, 0.5], ["Y", "9e", 0.5, 0, 0], ["Np", "3a", 0, 0, 0], ["Se", "6c", 0, 0, 0.2643], ["Se", "18h", 0.1652, 0.8348, 0.0681]], "relaxed_in": "r²SCAN+rVV10", "starting_structure": "a calculated one from the Alexandria database"}, "values": {"electron_mass_mₑ": 4.2, "electron_masses_by_direction_mₑ": {"in the ab plane": 2.8, "along c": "over 50"}, "electron_density_of_states_mass_mₑ": 6.4, "effective_density_of_conduction_states_at_300_K_per_cm3": 4e+20, "distance_to_the_next_conduction_band_of_its_spin_eV": 0.06, "hole_mass_mₑ": 5.9, "hole_masses_by_direction_mₑ": {"in the ab plane": 4.1, "along c": "over 50"}, "hole_density_of_states_mass_mₑ": 4.9, "effective_density_of_valence_states_at_300_K_per_cm3": 2.7e+20, "distance_to_the_next_valence_band_of_its_spin_eV": 0.02}, "ground_state": {"method": "r²SCAN+rVV10", "program": "dft", "energy_above_hull_meV_per_atom": 17, "magnetic_order": "antiferromagnetic"}, "notes_on_the_results": {"notes": ["Electrons: 2.80 mₑ in the ab plane and 1200 along c, with a harmonic mean of 4.20. Their density-of-states mass, with all bands and valleys, is 6.38 mₑ. At the edge's own wavevector, the next band of its spin lies 0.09 eV higher. Among the states within 0.1 eV of the edge, that vertical distance falls to about 0.06 eV.", "Holes: 4.08 mₑ in the ab plane and 63 along c, with a harmonic mean of 5.92. Their density-of-states mass, with all bands and valleys, is 4.87 mₑ. At the edge's own wavevector, the next band of its spin lies 0.06 eV lower. Among the states within 0.1 eV of the edge, that vertical distance falls to about 0.02 eV.", "The magnetic cell is twice as large as the crystal's primitive cell. That folds the bands, so the next band can be the same one, brought from another wavevector.", "The remaining notes are on the crystal's structure and ground state.", "The ground state's band edges weren't searched for again with spin–orbit coupling, so its gap with that may be too wide."], "on_the_method": {"known_error": "We have no test on magnets or on bands as narrow as its electrons' and holes', whose masses depend strongly on the functional, and whose real carriers often hop as small polarons."}}, "run_times": {"this_property": ["r²SCAN+rVV10 single point with band energies, 5 runs (30 atoms, 48 k-points, spin-polarised): from 5.4 min (bands at 22 k-points) to 20 min (bands at 320 k-points) on 16 vCPUs (Intel Xeon), summing to 71 min.", "BoltzTraP2, band interpolation and Boltzmann transport (30 atoms, 24 bands, 401 irreducible k-points): 5 s on 4 vCPUs (Intel Xeon).", "Together these used 19 vCPU-hours."]}}